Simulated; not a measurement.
{"formula": "Cu2MoO5", "space_group": "C2/m", "property": "relaxed structure and formation energy", "method": {"name": "r²SCAN", "program": "dft", "known_error": "On oxides and halides in our tests, it missed measured formation enthalpies by 0.07 eV per atom and volumes by 1% on average."}, "notes": ["The hull is built from a list of measured and predicted phases of these elements, in the same method. Most of those were relaxed by a learned potential and then loosely by DFT, which in a few left the potential's cell as it was.", "In our tests the cohesive energies of 22 transition metals missed by 0.4 eV per atom on average, and a compound carries its elements' errors in proportion.", "A label such as Cu1 counts that element's sites, in the structure's order.", "The formation energy is relative to fcc Cu, bcc Mo and O₂ molecules.", "Our list of phases has no other structure of this formula, so none was compared.", "Its gap is called direct or indirect in the zone of the magnetic cell, which is twice as large as the crystal's primitive cell and folds its bands.", "r²SCAN can choose the wrong magnetic order, or give one to a crystal that really has none."], "caution": "Some of these results are doubtful; see the notes after them.", "structure": {"cell": {"a": 9.503, "b": 6.498, "c": 8.078, "beta": 121.24}, "sites": [["Cu", "4e", 0.25, 0.25, 0], ["Cu", "4i", 0.0578, 0, 0.1991], ["Mo", "4i", 0.4088, 0, 0.69], ["O", "4i", 0.1549, 0, 0.0345], ["O", "4i", 0.2585, 0, 0.4408], ["O", "4i", 0.3184, 0, 0.8298], ["O", "8j", 0.036, 0.2748, 0.7525]], "relaxed_in": "r²SCAN", "before_relaxation": {"source": "a calculated one from the Open Quantum Materials Database", "space_group": "C2/m", "cell": {"a": 9.416, "b": 6.357, "c": 7.703, "beta": 119.1}, "sites": [["Cu", "4e", 0.25, 0.25, 0], ["Cu", "4i", 0.0518, 0, 0.2058], ["Mo", "4i", 0.4152, 0, 0.6886], ["O", "4i", 0.1517, 0, 0.0367], ["O", "4i", 0.2527, 0, 0.4418], ["O", "4i", 0.3352, 0, 0.8537], ["O", "8j", 0.0416, 0.2698, 0.7332]]}}, "values": {"formation_energy_eV_per_atom": -1.399, "energy_above_hull_meV_per_atom": 31, "cohesive_energy_eV_per_atom": 4.85, "band_gap_eV": 1.0, "gap_is_direct": false, "least_direct_gap_eV": 1.07, "density_g_per_cm3": 4.72, "volume_Å3_per_atom": 13.33, "magnetic_order": "antiferromagnetic", "kind_of_order_is_decided_in_this_method": false, "net_moment_μB_per_formula_unit": 0.0, "dimensions_of_bonding": 3, "is_polar": false, "nearest_neighbours_Å": {"Mo–O": 1.74, "Cu–O": 1.89}, "neighbours": {"Cu1": "6 O (2 at 1.95, 2 at 1.99 and 2 at 2.42 Å) [CuO₆ octahedron, uneven bonds, angles 79 to 101°]", "Cu2": "5 O at 1.89 to 2.12 Å [CuO₅ trigonal bipyramid]", "Mo": "4 O (1 at 1.74, 1 at 1.76 and 2 at 1.80 Å) [MoO₄ tetrahedron]", "O1": "4 Cu (1 at 1.92, 2 at 1.95 and 1 at 1.97 Å)", "O2": "1 Mo at 1.76 Å and 1 Cu at 1.89 Å (Mo–O–Cu 164°)", "O3": "1 Mo at 1.74 Å and 2 Cu at 2.42 Å", "O4": "1 Mo at 1.80 Å and 2 Cu at 1.99 and 2.12 Å"}, "shortest_distances_of_other_pairs_Å": {"Cu–Cu": 2.81, "Cu–Mo": 3.32}, "lowest_mixture_of_other_formulas": [{"formula": "CuMoO4", "space_group": "P-1", "share_of_atoms": 0.75, "formation_energy_eV_per_atom": -1.65, "structure_is_from": "the Materials Project"}, {"formula": "CuO", "space_group": "C2/c", "share_of_atoms": 0.25, "formation_energy_eV_per_atom": -0.771, "structure_is_from": "the Materials Project"}], "energy_above_that_mixture_meV_per_atom": 31}, "notes_on_the_results": {"notes": ["DFT reaches this structure both by itself and after a learned potential has taken the relaxation's first steps. No distortion of lower symmetry was looked for, except any that an order of spins or orbitals brings, so the crystal may be unstable against one.", "The relaxed crystal is itself among the listed phases, one from OQMD.", "The magnetic order is undecided, since the lowest states are too close to rank with confidence.", "The gap depends on the order: in r²SCAN and on the same k-points, another state, with a net moment of 1.0 μB per formula unit, has a gap that is 0.08 eV narrower.", "In its magnetic order, a distortion shifts atoms by up to 0.02 Å, which is averaged out in the structure that is given. Before that averaging, Cu1 has 6 O (4 at 1.95 to 1.99 and 2 at 2.41 to 2.44 Å).", "Without a U, the gap in r²SCAN of a compound with moments on an open d shell can be several times too narrow."]}, "run_times": {"relaxation_and_ground_state": ["The learned potential PET-MAD, first guess at the structure, which DFT may not use (16 atoms): 10 s on 4 vCPUs (AMD EPYC).", "r²SCAN single point, 3 runs (16 atoms): from 19 s (100 k-points, light settings) to 45 s (48 k-points, spin-polarised) on 4 vCPUs (Intel Xeon), summing to 1.7 min.", "r²SCAN single point, 22 runs (spin-polarised): from 9 s (16 atoms, 100 k-points, light settings) to 2.5 min (32 atoms, 96 k-points) on 16 vCPUs, summing to 14 min.", "r²SCAN relaxation, 4 runs (spin-polarised): from 25 s (16 atoms, 48 k-points, 7 steps) to 5.2 min (32 atoms, 48 k-points, 8 steps) on 16 vCPUs, summing to 9.4 min.", "r²SCAN single point with band energies, 3 runs (32 atoms, 96 k-points, spin-polarised): from 69 s (bands at 17 k-points) to 4.9 min (bands at 60 k-points) on 16 vCPUs (AMD EPYC), summing to 8.5 min.", "Together these used 8.7 vCPU-hours."]}}